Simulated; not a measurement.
{"formula": "La3Pd2Ga9", "space_group": "Immm", "property": "orbital make-up of the electronic states", "method": {"name": "r²SCAN, with Löwdin's projections of the states", "program": "our DFT code", "known_error": "In our tests on 61 crystals, our DFT code and VASP agreed within 0.05 eV on a centre and 1 point on a share nine times in ten, but another choice of orbitals often changes a share by 10 to 60% of itself, and typically moves a centre by 0.1 eV, or by 0.3 for an early metal's d and 0.7 for a metal's p."}, "notes": ["Our DFT code projects the states on free atoms' orbitals, made orthogonal by Löwdin's method, and our own script averages over energy, so counts and shares are approximate.", "A shell's centre is the mean energy of the middle 80% of its filled states, over all its element's atoms, and its marks are the means around their 10% and 90% points. Its count includes its share of the bonds, so a formally empty shell has one too.", "Energies are from the Fermi level, and states are counted down to −12 eV, or −17 for La 5d, Ga 4s and Ga 4p. A shell may have gaps between its marks, so its centre is a mean and needn't be a level. Weight in a distant band can pull a mark far out, and the centre too.", "Densities of states are of both spins, and are converged to about 5%, except beside narrow peaks and in dips. Those at the Fermi level are averaged over about 0.1 eV, so beside a steep edge they take in its tail.", "The rest of the states lies in shells that aren't named, such as most elements' outer s, or in no orbital, as between the atoms. Most metals' empty p shells aren't projected on, so their neighbours' counts and shares take in part of that weight.", "The d shell of La is wide enough to take in part of the neighbours' states, so its weight in the filled states and at the Fermi level can be too high.", "The f shell of La is empty in the free atom, so its count is mixed in from other states, and its weight in the filled states and at the Fermi level depends much on the projection."], "structure": {"cell": {"a": 4.386, "b": 9.748, "c": 12.918}, "sites": [["La", "2a", 0, 0, 0], ["La", "4i", 0, 0, 0.3117], ["Pd", "4h", 0, 0.2122, 0.5], ["Ga", "2d", 0.5, 0, 0.5], ["Ga", "8l", 0, 0.2762, 0.1347], ["Ga", "8l", 0, 0.3665, 0.3379]], "relaxed_in": "r²SCAN", "starting_structure": "a calculated one from the Alexandria database"}, "values": {"filled_shells": {"La 5d": {"electrons_per_atom": 2.2, "centre_eV": -2.71, "lower_mark_eV": -7.4, "upper_mark_eV": -0.5}, "La 4f": {"electrons_per_atom": 0.2, "centre_eV": -1.91, "lower_mark_eV": -5.1, "upper_mark_eV": -0.3}, "Pd 4d": {"electrons_per_atom": 9.2, "centre_eV": -3.4, "lower_mark_eV": -4.8, "upper_mark_eV": -2.0}, "Ga 4s": {"electrons_per_atom": 1.0, "centre_eV": -6.72, "lower_mark_eV": -9.2, "upper_mark_eV": -2.5}, "Ga 4p": {"electrons_per_atom": 2.0, "centre_eV": -3.16, "lower_mark_eV": -7.5, "upper_mark_eV": -0.8}}, "states_at_the_fermi_level_per_eV_per_atom": 0.28, "mean_states_per_eV_per_atom_in_ranges_from_the_fermi_level": {"−1.5 to 0 eV": 0.43, "−0.3 to 0 eV": 0.25, "0 to 0.3 eV": 0.33, "0 to 1.5 eV": 0.44}, "shares_at_the_fermi_level_percent": {"La 5d": 35, "Ga 4p": 33, "Ga 4s": 13, "Pd 4d": 9, "La 4f": 5, "the rest": 5}, "states_at_the_fermi_level_per_eV_per_atom_of_its_element": {"La 5d": 0.45, "La 4f": 0.061, "Pd 4d": 0.18, "Ga 4s": 0.055, "Ga 4p": 0.14}}, "ground_state": {"method": "r²SCAN", "program": "our DFT code", "energy_above_hull_meV_per_atom": 57, "magnetic_order": "none"}, "notes_on_the_results": {"notes": ["Within 1.5 eV of the Fermi level the density of states, per eV and atom and averaged over about 0.1 eV, is highest (0.70) at the upper end of that range. Within 1.5 eV of the Fermi level it is lowest (0.24) at −0.15 eV."]}, "run_times": {"this_property": ["Our DFT code, r²SCAN single point with density of states (14 atoms, 9×9×9 k-mesh, 17×17×17 k-mesh for the density of states): 2.1 min on 16 vCPUs (AMD EPYC)."]}}